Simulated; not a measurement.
{"formula": "YHg", "space_group": "Pm-3m", "property": "plasma frequency and Fermi velocity", "method": {"name": "r²SCAN", "program": "The DFT code and BoltzTraP2 26.3.1", "known_error": "In our tests on 28 metals, its plasma frequencies missed the measured ones by 13% in the median and were mostly too high, most of all in the magnets Fe and FeSn, at 1.7 and 2.6 times the measured."}, "notes": ["BoltzTraP2 interpolated the bands from 146 irreducible k-points. The sums over the Fermi surface are at 300 K, without spin–orbit coupling. The plasma frequency is Drude's, unscreened. All electrons are taken to have one mean free path λ, which isn't calculated. Correlations that make electrons heavier are left out."], "structure": {"cell": {"a": 3.705}, "sites": [["Y", "1a", 0, 0, 0], ["Hg", "1b", 0.5, 0.5, 0.5]], "relaxed_in": "r²SCAN", "starting_structure": "a measured one from the Crystallography Open Database"}, "values": {"plasma_frequency_eV": 4.8, "rms_fermi_velocity_1e5_m_per_s": 5.77, "resistivity_times_mean_free_path_1e-16_ohm_m2": 12.9}, "ground_state": {"method": "r²SCAN", "program": "dft", "energy_above_hull_meV_per_atom": 0, "magnetic_order": "none"}, "run_times": {"this_property": ["r²SCAN single point with band energies, 3 runs (2 atoms, 864 k-points): from 5 s (bands at 70 k-points) to 9 s (bands at 320 k-points) on 4 vCPUs, summing to 20 s.", "BoltzTraP2, band interpolation and Boltzmann transport, 2 runs (2 atoms, 3 bands): 7 s (70 irreducible k-points) and 7 s (146 irreducible k-points) on 4 vCPUs (AMD EPYC).", "Together these used 2.3 vCPU-minutes."]}}